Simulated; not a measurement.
{"formula": "Li2CaZrS4", "space_group": "P2/m", "property": "electric field gradients and quadrupole couplings", "method": {"name": "r²SCAN", "program": "dft", "known_error": "In our tests on 74 crystals, 83 quadrupole couplings of various elements lay typically 10% from the measured ones, and within 25% four times in five, though small ones can be far off."}, "notes": ["The gradients are for atoms at rest. Vzz is the tensor's principal value of largest size. A coupling is the size of eQVzz/h, for the isotope's tabulated quadrupole moment Q (Stone, IAEA, INDC(NDS)-0833, 2021). A site's number counts its element's sites in the structure's order.", "The remaining notes are on the crystal's structure and ground state.", "The gap in r²SCAN is typically 20 to 30% too narrow, by our tests."], "structure": {"cell": {"a": 6.477, "b": 3.803, "c": 6.682, "beta": 109.39}, "sites": [["Li", "1a", 0, 0, 0], ["Li", "1f", 0, 0.5, 0.5], ["Ca", "1e", 0.5, 0.5, 0], ["Zr", "1g", 0.5, 0, 0.5], ["S", "2m", 0.2529, 0, 0.7274], ["S", "2n", 0.2562, 0.5, 0.2697]], "relaxed_in": "r²SCAN", "starting_structure": "a calculated one from the Alexandria database"}, "values": {"sites": {"Li1": {"Vzz_1e21_V_per_m2": -0.033, "asymmetry": 0.46, "Vzz_axis": "at 70° to its shortest bond (to S)", "isotope": "7Li", "quadrupole_coupling_size_MHz": 0.032, "highest_NQR_line_MHz": 0.017}, "Li2": {"Vzz_1e21_V_per_m2": 0.03, "asymmetry": 0.44, "Vzz_axis": "towards a neighbouring S", "isotope": "7Li", "quadrupole_coupling_size_MHz": 0.029, "highest_NQR_line_MHz": 0.015}, "Ca": {"Vzz_1e21_V_per_m2": 0.98, "asymmetry": 0.73, "isotope": "43Ca", "quadrupole_coupling_size_MHz": 0.966, "highest_NQR_line_MHz": 0.195}, "Zr": {"Vzz_1e21_V_per_m2": -7.19, "asymmetry": 0.12, "isotope": "91Zr", "quadrupole_coupling_size_MHz": 30.6, "highest_NQR_line_MHz": 9.15}, "S1": {"Vzz_1e21_V_per_m2": 1.99, "asymmetry": 0.44, "isotope": "33S", "quadrupole_coupling_size_MHz": 3.34, "highest_NQR_line_MHz": 1.72}, "S2": {"Vzz_1e21_V_per_m2": -4.29, "asymmetry": 0.24, "isotope": "33S", "quadrupole_coupling_size_MHz": 7.2, "highest_NQR_line_MHz": 3.63}}}, "ground_state": {"method": "r²SCAN", "program": "dft", "energy_above_hull_meV_per_atom": 50, "magnetic_order": "none"}, "run_times": {"this_property": ["r²SCAN single point with electric field gradients (8 atoms, 240 k-points): 15 s on 4 vCPUs (Intel Xeon)."]}}